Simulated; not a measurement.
{"material": "amorphous Hf₅₀Zr₃₄Al₁₆ oxynitride with 23% N", "family": "amorphous high-κ oxides", "design": {"base": "Hf", "second": "Al", "second_percent": 16, "third": "Zr", "third_percent": 34, "fourth": null, "fourth_percent": 0, "nitrogen": 23}, "nominal_atomic_percent": {"Al": 5.88, "Hf": 18.37, "N": 14.55, "O": 48.71, "Zr": 12.49}, "method": "One cell of this glass, which learned potentials quenched from the melt and DFT then relaxed. One cell's values scatter about the glass's. Springs kept the hot anions from pairing. So fast a quench leaves more disorder than a real glass has, and the composition may really crystallise or unmix. VASP then calculated the cells in r²SCAN+rVV10 at one k-point, without spin. A cell counts as relaxed if no force is over 0.15 eV/Å. A learned potential proposes how the ions follow a strain or a field, and directions in which it slides are pinned. That can leave one cell's modulus a fifth too high. The moduli are Voigt's averages, an upper bound. Neighbours are counted within 1.32 times the cation's usual distance to its three nearest anions, and their means are over the cations. The mean bond length averages each kind of bond's median. The formation energy is from the elements' crystals and molecules, whose runs had their own cutoff and k-meshes, with no correction. The electrons' responses are plain r²SCAN's. The spectrum is of independent electrons on a finer mesh, with the empty bands raised by HSE06's shift. Tauc's line is fitted where α is 30,000 to 200,000 per cm, and no gap is given where it ends well below the cells' lowest transitions. The index is at 633 nm, from ε∞ in a finite field, with that spectrum's dispersion.", "check_against_measurements": {"summary": "Against measurements on dense films and bulk glasses of oxides and oxynitrides, this method's mean error, and its root-mean-square error in a change, were: density 1% low and 5% (45 cases); Young's modulus 18% low and 21% (29 cases); index 1% high and 3% (34 cases); dielectric constant κ 3% low and 37% (76 cases); Tauc gap 13% low and 23% (31 cases, and 1 with no value). Over amorphous materials of all sorts, they were 1% high and 2% for 50 bond lengths, and 1% high and 13% for 53 coordination numbers. No formation energy or thermal conductivity was compared.", "properties": {"density": {"bar": "met", "least_change_taken_as_resolved": "12%"}, "Young's modulus": {"bar": "missed, with an error in a change of 21% (23% among films), against a bar of 11% and 64% for predicting no change", "least_change_taken_as_resolved": "26%"}, "refractive index": {"bar": "missed, with an error in a change of 4.1% among films, against a bar of 3.5% and 19% for predicting no change", "least_change_taken_as_resolved": "7%"}, "dielectric constant κ": {"bar": "missed, with an error in a change of 37% (45% among films), against a bar of 15% and 90% for predicting no change", "least_change_taken_as_resolved": "57%"}, "Tauc gap": {"bar": "missed, with an error in a change of 23%, against a bar of 9% and 39% for predicting no change", "least_change_taken_as_resolved": "26%"}, "mean bond length": {"bar": "missed, with an error in a change of 2.7% among films, against a bar of 2% and 22% for predicting no change", "least_change_taken_as_resolved": "4%"}, "mean coordination number": {"bar": "missed, with an error in a change of 13% (15% among films), against a bar of 10% and 69% for predicting no change", "least_change_taken_as_resolved": "17%"}}}, "known_limit": "In the comparison with measurements, five of nine films with much La or Zr had a calculated κ of 1.6 to 1.8 times the measured one, though two of LaLuO₃ had a third too little. So a rise in κ that comes from adding either may not be real.", "atoms_in_the_cell": {"Al": 6, "Hf": 18, "N": 14, "O": 48, "Zr": 12}, "density_g_per_cm3": 7.752, "youngs_modulus_gpa": 164.079, "mean_coordination": 6.139, "mean_bond_length_angstrom": 2.104, "formation_energy_ev_per_atom": -3.162, "bulk_modulus_gpa": 147.721, "shear_modulus_gpa": 62.393, "failures": [], "structure_from_the_learned_potential": {"cubic_cell_side_angstrom": 10.526, "positions_angstrom": {"Al": [[5.836, 4.198, 9.759], [3.779, 8.239, 7.875], [3.04, 10.098, 5.159], [8.664, 9.457, 4.385], [5.856, 0.402, 4.342], [6.408, 9.33, 2.227]], "Hf": [[3.554, 1.153, 2.562], [5.272, 10.443, 10.17], [3.742, 4.703, 7.368], [5.176, 1.772, 7.171], [7.285, 9.669, 7.447], [6.733, 6.44, 2.134], [0.274, 1.27, 0.062], [3.89, 4.896, 2.66], [10.189, 7.182, 8.548], [8.699, 9.107, 0.0], [2.376, 2.635, 5.406], [1.918, 9.103, 10.509], [3.099, 2.939, 10.447], [0.828, 3.308, 2.456], [9.541, 2.062, 5.603], [6.279, 7.06, 8.96], [7.834, 4.631, 7.239], [0.716, 3.558, 8.09]], "N": [[3.475, 9.8, 9.174], [1.767, 2.026, 9.131], [5.632, 8.267, 7.279], [1.893, 4.284, 6.559], [7.976, 8.275, 5.585], [1.828, 1.891, 1.348], [9.6, 7.138, 0.106], [9.363, 3.128, 7.368], [4.422, 3.445, 5.817], [5.81, 7.81, 3.393], [6.384, 0.786, 8.607], [3.424, 0.987, 6.399], [4.359, 10.073, 3.828], [1.87, 7.445, 1.377]], "O": [[0.872, 1.654, 6.598], [7.735, 3.514, 1.264], [6.857, 5.805, 0.099], [3.517, 6.64, 6.785], [2.546, 4.647, 9.175], [7.475, 3.708, 9.213], [5.834, 4.798, 3.122], [6.783, 8.941, 9.617], [6.839, 2.922, 6.656], [0.208, 7.153, 6.498], [10.263, 4.824, 1.581], [0.619, 6.233, 4.009], [0.039, 9.793, 1.124], [2.05, 0.79, 4.104], [4.36, 1.44, 0.672], [8.665, 0.633, 6.954], [4.584, 3.023, 8.768], [4.258, 7.147, 9.35], [2.97, 3.146, 3.387], [2.622, 8.976, 6.586], [8.988, 8.835, 8.484], [2.038, 8.722, 4.161], [8.992, 4.847, 5.608], [10.255, 5.196, 8.884], [5.555, 1.929, 3.431], [6.176, 0.311, 6.013], [9.863, 0.221, 4.515], [2.321, 4.527, 1.313], [4.665, 4.195, 0.549], [8.084, 6.43, 8.127], [4.379, 6.523, 1.503], [1.649, 7.478, 9.198], [6.55, 5.493, 5.677], [3.357, 6.348, 3.944], [7.316, 10.262, 3.543], [8.892, 0.597, 10.081], [6.839, 0.317, 1.182], [8.466, 6.206, 3.058], [0.452, 2.977, 4.37], [0.706, 10.118, 9.276], [9.848, 8.488, 3.383], [9.864, 1.791, 2.031], [2.569, 9.935, 1.844], [5.693, 5.216, 8.238], [4.929, 9.129, 1.209], [7.99, 2.485, 4.212], [9.898, 2.965, 9.984], [7.605, 8.261, 1.493]], "Zr": [[8.919, 4.782, 0.014], [10.472, 6.887, 1.978], [3.711, 8.216, 2.692], [1.963, 7.015, 5.437], [2.872, 6.188, 10.519], [0.708, 10.073, 3.082], [6.205, 3.592, 4.752], [8.264, 1.846, 8.621], [6.105, 7.415, 5.416], [9.344, 6.584, 4.923], [7.814, 1.863, 2.219], [2.041, 0.41, 7.888]]}}, "structure_relaxed_by_dft": {"cubic_cell_side_angstrom": 10.519, "positions_angstrom": {"Al": [[5.84, 4.199, 9.736], [3.773, 8.242, 7.847], [3.029, 10.092, 5.148], [8.67, 9.47, 4.402], [5.855, 0.4, 4.343], [6.415, 9.284, 2.248]], "Hf": [[3.572, 1.13, 2.547], [5.262, 10.405, 10.155], [3.726, 4.709, 7.379], [5.189, 1.783, 7.15], [7.298, 9.629, 7.422], [6.699, 6.407, 2.126], [0.3, 1.284, 0.05], [3.879, 4.889, 2.687], [10.111, 7.21, 8.54], [8.637, 9.161, 0.046], [2.388, 2.64, 5.386], [1.893, 9.084, 10.492], [3.111, 2.927, 10.436], [0.847, 3.306, 2.445], [9.55, 2.08, 5.586], [6.25, 7.048, 8.949], [7.948, 4.651, 7.313], [0.709, 3.554, 8.097]], "N": [[3.47, 9.766, 9.167], [1.78, 2.02, 9.112], [5.599, 8.283, 7.256], [1.894, 4.285, 6.556], [7.96, 8.3, 5.598], [1.86, 1.876, 1.334], [9.558, 7.105, 0.103], [9.383, 3.033, 7.407], [4.447, 3.466, 5.816], [5.79, 7.788, 3.4], [6.364, 0.762, 8.596], [3.434, 0.997, 6.384], [4.357, 10.048, 3.838], [1.868, 7.433, 1.383]], "O": [[0.882, 1.673, 6.583], [7.747, 3.507, 1.301], [6.842, 5.795, 0.077], [3.508, 6.634, 6.765], [2.473, 4.64, 9.173], [7.492, 3.691, 9.246], [5.818, 4.789, 3.142], [6.765, 8.913, 9.6], [6.891, 2.951, 6.697], [0.174, 7.161, 6.497], [10.261, 4.849, 1.626], [0.569, 6.242, 4.017], [0.025, 9.783, 1.105], [2.059, 0.79, 4.097], [4.408, 1.444, 0.667], [8.639, 0.601, 6.901], [4.578, 3.032, 8.749], [4.211, 7.116, 9.312], [2.983, 3.124, 3.372], [2.604, 8.968, 6.57], [9.008, 8.904, 8.537], [2.012, 8.728, 4.159], [9.1, 4.746, 5.646], [9.942, 5.184, 8.675], [5.57, 1.91, 3.41], [6.174, 0.345, 6.011], [9.867, 0.246, 4.512], [2.321, 4.521, 1.326], [4.648, 4.223, 0.516], [7.997, 6.589, 7.991], [4.382, 6.505, 1.516], [1.582, 7.451, 9.21], [6.707, 5.498, 5.651], [3.311, 6.336, 3.947], [7.313, 10.252, 3.546], [8.899, 0.662, 10.074], [6.949, 0.208, 1.148], [8.429, 6.181, 3.082], [0.48, 2.983, 4.356], [0.719, 10.135, 9.26], [9.826, 8.512, 3.377], [9.89, 1.776, 2.045], [2.56, 9.921, 1.825], [5.719, 5.199, 8.206], [4.929, 9.136, 1.233], [7.993, 2.474, 4.203], [10.04, 3.074, 10.051], [7.587, 8.201, 1.504]], "Zr": [[8.93, 4.775, 0.055], [10.44, 6.905, 2.003], [3.683, 8.202, 2.696], [1.932, 7.025, 5.45], [2.864, 6.165, 0.006], [0.698, 10.089, 3.073], [6.257, 3.608, 4.778], [8.217, 1.818, 8.577], [6.112, 7.403, 5.424], [9.287, 6.524, 4.949], [7.831, 1.828, 2.219], [2.035, 0.417, 7.861]]}}, "run_times": ["melt and quench on the learned potential PET-MAD-S 1.6 (with VASP's single points, to correct its pressure), 6 runs (95 to 101 atoms): 4,795 to 7,628 s each on 4 vCPUs (AMD EPYC).", "r²SCAN+rVV10 relaxation in VASP, 6 runs (95 to 101 atoms): 378 to 895 s each on 16 vCPUs (AMD EPYC).", "r²SCAN response to a field in VASP, 4 runs (98 to 101 atoms): 1,254 to 1,779 s each on 16 vCPUs (AMD EPYC, Intel Xeon).", "r²SCAN+rVV10 force constants in VASP, 4 runs (98 to 101 atoms): 670 to 908 s each on 16 vCPUs (AMD EPYC).", "r²SCAN+rVV10 elastic constants in VASP, 6 runs (95 to 101 atoms): 739 to 1,843 s each on 16 vCPUs (AMD EPYC, Intel Xeon).", "HSE06 levels in VASP, 4 runs (98 to 101 atoms): 223 to 368 s each on 16 vCPUs (AMD EPYC, Intel Xeon).", "r²SCAN optical spectrum in VASP, 4 runs (98 to 101 atoms): 653 to 1,394 s each on 16 vCPUs (AMD EPYC)."]}